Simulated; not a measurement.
{"formula": "MgMnGaO4", "space_group": "P4_122", "property": "relaxed structure and formation energy", "method": {"name": "r²SCAN+U (U = 1.7 eV on Mn)", "program": "dft", "known_error": "On oxides and halides with a U in our tests, it missed measured formation enthalpies by 0.03 eV per atom and volumes by 1% on average. Its competing phases and elements may have used any of our builds. Put on one zero, their energies agreed within 0.13 meV per atom in nine of ten, but about one magnetic run in fifty ended in another state."}, "notes": ["A learned potential took the relaxation's first steps, and DFT finished it. No distortion of lower symmetry was looked for, except any that an order of spins or orbitals brings, so the crystal may be unstable against one.", "The hull is built from a list of measured and predicted phases of these elements, in the same method. Most of those were relaxed by a learned potential and then loosely by DFT, which in a few left the potential's cell as it was.", "The energies of the metals with a U, and of O₂, F₂ and Cl₂, each have a shift that is fitted to measured formation enthalpies.", "A label such as O1 counts that element's sites, in the structure's order.", "The formation energy is relative to hcp Mg, Mn's fitted energy, α-Ga and O₂'s fitted energy.", "Our list of phases has no other structure of this formula, so none was compared.", "Its gap is called direct or indirect in the zone of the magnetic cell, which is twice as large as the crystal's primitive cell and folds its bands.", "In our tests on oxides, the gap in r²SCAN with a U missed measured ones by 0.5 eV on average, and was about as often too wide as too narrow.", "r²SCAN+U can choose the wrong magnetic order, or give one to a crystal that really has none."], "caution": "Some of these results are doubtful; see the notes after them.", "structure": {"cell": {"a": 5.804, "c": 8.831}, "sites": [["Mg", "4c", 0.2484, 0.2484, 0.375], ["Mn", "4a", 0, 0.2512, 0], ["Ga", "4b", 0.5, 0.2504, 0], ["O", "8d", 0.0295, 0.2489, 0.7502], ["O", "8d", 0.2498, 0.4806, 0.9853]], "relaxed_in": "r²SCAN+U (U = 1.7 eV on Mn)", "before_relaxation": {"source": "a calculated one from the Open Quantum Materials Database", "space_group": "P4_122", "cell": {"a": 5.838, "c": 8.717}, "sites": [["Mg", "4c", 0.2475, 0.2475, 0.375], ["Mn", "4a", 0, 0.2525, 0], ["Ga", "4b", 0.5, 0.2504, 0], ["O", "8d", 0.0287, 0.2486, 0.7504], ["O", "8d", 0.2503, 0.4826, 0.987]]}}, "values": {"formation_energy_eV_per_atom": -2.372, "energy_above_hull_meV_per_atom": 33, "band_gap_eV": 1.74, "gap_is_direct": true, "least_direct_gap_eV": 1.74, "density_g_per_cm3": 4.75, "volume_Å3_per_atom": 10.63, "magnetic_order": "antiferromagnetic", "kind_of_order_is_decided_in_this_method": true, "net_moment_μB_per_formula_unit": 0.0, "dimensions_of_bonding": 3, "is_polar": false, "nearest_neighbours_Å": {"Mn–O": 1.93, "Ga–O": 1.94, "Mg–O": 1.96}, "neighbours": {"Mg": "4 O (2 at 1.96 and 2 at 2.00 Å) [MgO₄ tetrahedron]", "Mn": "6 O (2 at 1.93, 2 at 1.97 and 2 at 2.21 Å) [MnO₆ octahedron, uneven bonds, angles 83 to 97°]", "Ga": "6 O (2 at 1.94, 2 at 1.98 and 2 at 2.08 Å) [GaO₆ octahedron, angles 84 to 97°]", "O1": "2 Mn at 1.93 and 2.21 Å, 1 Ga at 1.94 Å and 1 Mg at 1.96 Å", "O2": "1 Mn at 1.97 Å, 2 Ga at 1.98 and 2.08 Å and 1 Mg at 2.00 Å"}, "shortest_distances_of_other_pairs_Å": {"Mn–Ga": 2.9, "Ga–Ga": 3.01, "Mn–Mn": 3.02, "Mg–Mn": 3.42, "Mg–Ga": 3.43, "Mg–Mg": 3.63}, "lowest_mixture_of_other_formulas": [{"formula": "MgGa2O4", "space_group": "P4_122", "share_of_atoms": 0.5, "formation_energy_eV_per_atom": -2.477, "structure_is_from": "OQMD"}, {"formula": "MgMn2O4", "space_group": "I4_1/amd", "share_of_atoms": 0.5, "formation_energy_eV_per_atom": -2.335, "structure_is_from": "the Materials Project"}], "energy_above_that_mixture_meV_per_atom": 33}, "notes_on_the_results": {"notes": ["Through its 4 O, Mg shares corners with 6 Mn and 6 Ga. Through its 6 O, Mn shares edges with 2 Mn and 4 Ga, and corners with 6 Mg. Through its 6 O, Ga shares edges with 4 Mn and 2 Ga, and corners with 6 Mg.", "In rougher runs, whose k-points may differ, another magnetic order lies only 2.0 meV per Mn above the one that is given, and has a gap in r²SCAN+U that is about 0.5 eV narrower.", "Occupations of the d shells' natural orbitals, out of 1 for each spin, with U = 1.7 eV on Mn: Mn, majority 1.00 × 3, 0.99, 0.45 and minority 0.25, 0.16, 0.07, 0.06 × 2.", "The electrons with a U may settle in several states, and this is the lowest that a search found in this cell."]}, "run_times": {"relaxation_and_ground_state": ["The learned potential PET-OMat, first guess at the structure, which DFT may not use (28 atoms): 7 s on 4 vCPUs (Intel Xeon).", "r²SCAN+U single point, 5 runs (28 atoms, spin-polarised): from 23 s (32 k-points, light settings) to 32 s (36 k-points) on 4 vCPUs (AMD EPYC), summing to 2.4 min.", "r²SCAN+U single point, 11 runs (spin-polarised): from 11 s (56 atoms, 16 k-points, light settings) to 45 s (56 atoms, 96 k-points) on 16 vCPUs, summing to 3.5 min.", "r²SCAN+U search for the lowest filling of the orbitals, 2 runs (spin-polarised, light settings): 28 s (56 atoms, 4 k-points) and 37 s (28 atoms, 8 k-points) on 4 vCPUs (AMD EPYC).", "r²SCAN+U relaxation, 2 runs (spin-polarised): 19 s (28 atoms, 36 k-points, 6 steps) and 32 s (56 atoms, 3×3×3 k-mesh, 5 steps) on 16 vCPUs (AMD EPYC).", "r²SCAN+U single point with band energies, 2 runs (56 atoms, 96 k-points, spin-polarised): 2.0 min (bands at 38 k-points) and 2.1 min (bands at 54 k-points) on 16 vCPUs (AMD EPYC).", "Together these used 2.5 vCPU-hours."]}}